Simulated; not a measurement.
{"formula": "BiSb3Se6", "space_group": "P2_1/m", "property": "effective masses", "method": {"name": "r²SCAN+rVV10 without spin–orbit coupling or phonons, as the bare bands' conductivity masses, averaged over each edge's carriers at 300 K", "program": "The DFT code and BoltzTraP2 26.3.1", "known_error": "Without spin–orbit coupling, masses in compounds of Tl, Pb, Bi, Po or At can be far off, and in our tests on two lead chalcogenides were about four times the measured ones or more."}, "notes": ["A carrier's mass is the harmonic mean over directions.", "The distance to the next band is the least at one k-point, among the states within 0.1 eV of the edge.", "Spin–orbit coupling on its heavy atoms can change the masses markedly.", "Coordinates of k are in the reciprocal axes of the conventional cell.", "The remaining notes are on the crystal's structure and ground state.", "The ground state's band edges weren't searched for again with spin–orbit coupling, so its gap with that may be too wide. The ground state's two gaps alone don't show whether spin–orbit coupling has inverted the bands.", "Without spin–orbit coupling, the gap in r²SCAN+rVV10 of a compound of Pb, Bi or Po can be far wider than the real one, as it is in PbTe and Bi₂Te₃.", "With spin–orbit coupling a gap in r²SCAN+rVV10 is usually too narrow, unless the bands are inverted, so it needn't be nearer the real one than the gap without."], "caution": "Some of these results are doubtful; see the notes after them.", "structure": {"cell": {"a": 11.912, "b": 4.034, "c": 12.282, "beta": 105.68}, "sites": [["Bi", "2e", 0.1757, 0.25, 0.4963], ["Sb", "2e", 0.3521, 0.25, 0.9323], ["Sb", "2e", 0.5865, 0.25, 0.6448], ["Sb", "2e", 0.9426, 0.25, 0.1678], ["Se", "2e", 0.1313, 0.25, 0.9836], ["Se", "2e", 0.2521, 0.25, 0.2946], ["Se", "2e", 0.5859, 0.25, 0.9066], ["Se", "2e", 0.6128, 0.25, 0.4397], ["Se", "2e", 0.7589, 0.25, 0.2428], ["Se", "2e", 0.975, 0.25, 0.6204]], "relaxed_in": "r²SCAN+rVV10", "starting_structure": "a calculated one from the Alexandria database"}, "values": {"electron_mass_mₑ": 0.22, "electron_masses_by_direction_mₑ": {"along b": 0.14, "at 2° from [101]": 0.23, "along [10−1]": 0.52}, "electron_density_of_states_mass_mₑ": 0.37, "effective_density_of_conduction_states_at_300_K_per_cm3": 5.5e+18, "conduction_bottom_at": "near k = (0.23, 0, −0.07)", "distance_to_the_next_conduction_band_eV": 0.18, "hole_mass_mₑ": 0.71, "hole_masses_by_direction_mₑ": {"along b": 0.47, "at 3° from a": 0.63, "at 3° from the normal to the ab plane": 2.0}, "hole_density_of_states_mass_mₑ": 1.2, "effective_density_of_valence_states_at_300_K_per_cm3": 3.3e+19, "valence_top_at": "near k = (0.5, 0.15, −0.47)", "distance_to_the_next_valence_band_eV": 0.2}, "ground_state": {"method": "r²SCAN+rVV10", "program": "dft", "energy_above_hull_meV_per_atom": 23, "magnetic_order": "none"}, "notes_on_the_results": {"notes": ["Spin–orbit coupling may invert these bands, which would make these masses false."]}, "run_times": {"this_property": ["r²SCAN+rVV10 single point with band energies, 7 runs (20 atoms, 48 k-points): from 13 s (bands at 2 k-points) to 62 s (bands at 320 k-points) on 16 vCPUs (AMD EPYC), summing to 4.8 min.", "BoltzTraP2, band interpolation and Boltzmann transport (20 atoms, 5 bands, 671 irreducible k-points): 15 s on 4 vCPUs (AMD EPYC).", "Together these used 77 vCPU-minutes."]}}